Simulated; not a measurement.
{"formula": "V2CuGa", "space_group": "Pmmm", "property": "altermagnetism and spin splitting", "method": {"name": "r²SCAN", "program": "dft", "known_error": "Its classing of a given order agreed with a second analysis for all 137 antiferromagnets in our tests, so it is as sure as the calculated order and structure."}, "notes": ["The remaining notes are on the crystal's structure and ground state.", "r²SCAN can give a metal moments that are too large, or that the real one lacks, and can choose the wrong order."], "values": {"is_altermagnet": false, "largest_spin_moment_within_a_sphere_μB": 1.39}, "structure": {"cell": {"a": 2.612, "b": 4.029, "c": 5.084}, "sites": [["V", "2q", 0, 0, 0.2469], ["Cu", "1f", 0.5, 0.5, 0], ["Ga", "1h", 0.5, 0.5, 0.5]], "relaxed_in": "r²SCAN", "starting_structure": "a calculated one from the Alexandria database"}, "ground_state": {"method": "r²SCAN", "program": "dft", "energy_above_hull_meV_per_atom": 37, "magnetic_order": "antiferromagnetic"}, "notes_on_the_results": {"notes": ["In the calculated order, spins are opposed in all of the V–V pairs at 2.51 Å and in all at 2.57 Å. The real crystal's pattern can be another.", "It isn't an altermagnet, since a translation takes one spin's atoms to the other's, which makes the two spins' bands the same at every k-point. None of the orders that were searched is one."]}}